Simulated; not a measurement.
{"formula": "Ba2GaAl3", "space_group": "Pmm2", "property": "magnetic moments under pressure", "method": {"name": "r²SCAN, from cells of slightly less and more volume with the shape and atoms relaxed, at 0 K", "program": "dft", "known_error": "In our tests of r²SCAN on three strongly magnetic metals, the net moment's fall with pressure was within 12% of the measured one in two of them, but three times too small in YFe₂, and in 29 crystals whose d ln m/d ln V was 1 or more, another meta-GGA found no magnetic order in half, and typically differed by a factor of two in the rest."}, "caution": "The crystal's structure or ground state is in some doubt; see the notes after the results.", "values": {"log_moment_slope_with_log_volume": -1.95, "hydrostatic_bulk_modulus_GPa": 37.8}, "structure": {"cell": {"a": 4.533, "b": 5.158, "c": 7.867}, "sites": [["Ba", "1a", 0, 0, 0], ["Ba", "1c", 0.5, 0, 0.4949], ["Ga", "1b", 0, 0.5, 0.3309], ["Al", "1b", 0, 0.5, 0.6593], ["Al", "1d", 0.5, 0.5, 0.1679], ["Al", "1d", 0.5, 0.5, 0.8306]], "relaxed_in": "r²SCAN", "starting_structure": "a calculated one from the Alexandria database"}, "ground_state": {"method": "r²SCAN", "program": "dft", "energy_above_hull_meV_per_atom": 25, "magnetic_order": "ferrimagnetic"}, "notes_on_the_results": {"notes": ["With 2% less and more volume (steps of 0.02 in ln V), and the shape and atoms relaxed, in the same magnetic order, the pressure changes by +0.78 and −0.73 GPa, which is a bulk modulus of 37.8 GPa. Each 1% of volume changes a by 0.26%, b by 0.49% and c by 0.26%.", "The integral of the spin density's size, which is 0.22 μB per atom, changes by +3.77% when squeezed and by −4.03% when stretched, so d ln m/d ln V is −1.95. The net moment changes by +0.001 and −0.003 μB per formula unit.", "The remaining notes are on the crystal's structure and ground state.", "DFT often gives a metal weak moments that the real one lacks, so this one's may not be real."]}, "run_times": {"this_property": ["r²SCAN relaxation in a fixed cell, 6 runs (6 atoms, 490 k-points, spin-polarised): from 12 s to 30 s (both of those: 2 steps) on 16 vCPUs, summing to 2.0 min."]}}